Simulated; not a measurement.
{"formula": "K2PbHgI4", "space_group": "C2/m", "property": "effective masses", "method": {"name": "r²SCAN+rVV10 without spin–orbit coupling or phonons, as the bare bands' conductivity masses, averaged over each edge's carriers at 300 K", "program": "The DFT code and BoltzTraP2 26.3.1", "known_error": "Without spin–orbit coupling, masses in compounds of Tl, Pb, Bi, Po or At can be far off, and in our tests on two lead chalcogenides were about four times the measured ones or more."}, "notes": ["A carrier's mass is the harmonic mean over directions.", "The distance to the next band is the least at one k-point, among the states within 0.1 eV of the edge.", "Spin–orbit coupling on its heavy atoms can change the masses markedly.", "Coordinates of k are in the reciprocal axes of the conventional cell.", "The remaining notes are on the crystal's structure and ground state.", "Without spin–orbit coupling, the gap in r²SCAN+rVV10 of a halide of Tl or Pb is typically about 10% too narrow.", "With spin–orbit coupling a gap in r²SCAN+rVV10 is usually too narrow, so it needn't be nearer the real one than the gap without."], "caution": "Some of these results are doubtful; see the notes after them.", "values": {"electron_mass_mₑ": 0.68, "electron_masses_by_direction_mₑ": {"along b": 0.26, "at 12° from [10−1]": 2.5, "at 12° from [101]": 6.0}, "electron_density_of_states_mass_mₑ": 1.8, "effective_density_of_conduction_states_at_300_K_per_cm3": 5.9e+19, "conduction_bottom_at": "zone-boundary point k = (1, 0, 0)", "distance_to_the_next_conduction_band_eV": 0.6, "hole_mass_mₑ": 2.6, "hole_masses_by_direction_mₑ": {"at 2° from c": 1.2, "along b": 3.6, "at 2° from the normal to the bc plane": 11}, "hole_density_of_states_mass_mₑ": 5.4, "effective_density_of_valence_states_at_300_K_per_cm3": 3.1e+20, "valence_top_at": "near k = (0.69, 0, −0.44)", "distance_to_the_next_valence_band_eV": 0.0}, "structure": {"cell": {"a": 14.682, "b": 4.784, "c": 9.734, "beta": 109.24}, "sites": [["K", "4i", 0.1968, 0, 0.7063], ["Pb", "2a", 0, 0, 0], ["Hg", "2d", 0, 0.5, 0.5], ["I", "4i", 0.1415, 0, 0.3281], ["I", "4i", 0.3735, 0, 0.0749]], "relaxed_in": "r²SCAN+rVV10", "starting_structure": "a calculated one from the Alexandria database"}, "ground_state": {"method": "r²SCAN+rVV10", "program": "dft", "energy_above_hull_meV_per_atom": 64, "magnetic_order": "none"}, "notes_on_the_results": {"notes": ["HSE06 puts the valence top at zone-boundary point k = (1, 0, −0.5), so the holes' masses may differ from these."]}, "run_times": {"this_property": ["r²SCAN+rVV10 single point with band energies, 5 runs (8 atoms, 36 k-points): from 7 s (bands at 298 k-points) to 16 s (bands at 320 k-points) on 16 vCPUs, summing to 56 s.", "BoltzTraP2, band interpolation and Boltzmann transport (8 atoms, 4 bands, 579 irreducible k-points): 5 s on 4 vCPUs (Intel Xeon).", "Together these used 15 vCPU-minutes."]}}